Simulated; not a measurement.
{"formula": "KYP4O12", "space_group": "P2_1", "property": "Raman spectrum", "method": {"name": "harmonic modes at Γ, from force constants, Born charges and Raman tensors by perturbation theory in r²SCAN, with Placzek's formula for a powder's areas at 532 nm and 300 K, off resonance", "program": "The DFT code, with our own scripts for the modes, their symmetries and their areas", "known_error": "In our tests on 40 insulators, half of 110 measured Raman lines were met within 1.4%, and nine in ten within 7%; the line of largest area was the one that is measured strongest in 8 of 10 crystals (whose spectra we took from memory), and no efficiency was set against a measured one."}, "notes": ["Strongest means of largest area. Widths aren't calculated, and a narrow line may stand taller.", "Only a few kinds of bond are examined in naming a mode's motion, so it may also stretch others.", "Polar modes are given at their transverse frequencies, with only the Raman area that is scattered within about 15 cm⁻¹ of those. Their longitudinal and oblique waves scatter at other frequencies, and are left out of the lines, the total and the shares.", "Stability away from Γ wasn't calculated.", "The remaining notes are on the crystal's structure and ground state.", "The gap in r²SCAN is typically 20 to 30% too narrow, by our tests."], "structure": {"cell": {"a": 7.238, "b": 8.316, "c": 7.862, "beta": 91.64}, "sites": [["K", "2a", 0.233, -0.0131, 0.2804], ["Y", "2a", 0.2628, 0.3018, 0.7572], ["P", "2a", 0.0635, 0.9264, 0.905], ["P", "2a", 0.115, 0.5541, 0.401], ["P", "2a", 0.4014, 0.719, 0.9029], ["P", "2a", 0.4973, 0.4526, 0.3802], ["O", "2a", 0.0252, 0.709, 0.3532], ["O", "2a", 0.0355, 0.4136, 0.2793], ["O", "2a", 0.0751, 0.3984, 0.9618], ["O", "2a", 0.1103, 0.4977, 0.58], ["O", "2a", 0.18, 0.0725, 0.9281], ["O", "2a", 0.1889, 0.7692, 0.8913], ["O", "2a", 0.3235, 0.5659, 0.3421], ["O", "2a", 0.3337, 0.0548, 0.6151], ["O", "2a", 0.4137, 0.5563, 0.8265], ["O", "2a", 0.4648, 0.352, 0.5334], ["O", "2a", 0.4752, 0.7479, 0.0791], ["O", "2a", 0.4899, 0.3438, 0.2137]], "relaxed_in": "r²SCAN", "starting_structure": "a measured one from the Crystallography Open Database"}, "values": {"lines_allowed_by_symmetry": 105, "strongest_line_cm-1": 1183, "strongest_line_percent_of_area": 21, "strongest_line_efficiency_1e-9_per_cm_per_sr": 39, "total_efficiency_1e-9_per_cm_per_sr": 180, "lines": [{"frequency_cm-1": 65, "symmetry": "B", "area_percent_of_strongest": "<1", "kinetic_energy_and_motion": "K 88%"}, {"frequency_cm-1": 66, "symmetry": "A", "area_percent_of_strongest": 1, "kinetic_energy_and_motion": "K 79%"}, {"frequency_cm-1": 76, "symmetry": "B", "area_percent_of_strongest": "<1", "kinetic_energy_and_motion": "O 84%"}, {"frequency_cm-1": 82, "symmetry": "A", "area_percent_of_strongest": 2, "kinetic_energy_and_motion": "O 53%, P 27%"}, {"frequency_cm-1": 90, "symmetry": "A", "area_percent_of_strongest": "<1", "kinetic_energy_and_motion": "O 58%, P 25%"}, {"frequency_cm-1": 91, "symmetry": "B", "area_percent_of_strongest": 1, "kinetic_energy_and_motion": "O 70%, P 17%"}, {"frequency_cm-1": 102, "symmetry": "A", "area_percent_of_strongest": "<1", "kinetic_energy_and_motion": "O 87%"}, {"frequency_cm-1": 103, "symmetry": "B", "area_percent_of_strongest": "<1", "kinetic_energy_and_motion": "O 89%"}, {"frequency_cm-1": 111, "symmetry": "A", "area_percent_of_strongest": 2, "kinetic_energy_and_motion": "O 57%, K 22%"}, {"frequency_cm-1": 119, "symmetry": "B", "area_percent_of_strongest": 1, "kinetic_energy_and_motion": "O 61%, K 23%"}, {"frequency_cm-1": 120, "symmetry": "A", "area_percent_of_strongest": 6, "kinetic_energy_and_motion": "O 43%, K 30%, Y 16%"}, {"frequency_cm-1": 136, "symmetry": "A", "area_percent_of_strongest": 8, "kinetic_energy_and_motion": "O 53%, P 27%"}, {"frequency_cm-1": 141, "symmetry": "B", "area_percent_of_strongest": "<1", "kinetic_energy_and_motion": "O 59%, P 19%, Y 17%"}, {"frequency_cm-1": 145, "symmetry": "B", "area_percent_of_strongest": "<1", "kinetic_energy_and_motion": "K 56%, O 31%"}, {"frequency_cm-1": 151, "symmetry": "A", "area_percent_of_strongest": 2, "kinetic_energy_and_motion": "O 59%, K 17%"}, {"frequency_cm-1": 158, "symmetry": "B", "area_percent_of_strongest": "<1", "kinetic_energy_and_motion": "K 57%, O 24%"}, {"frequency_cm-1": 158, "symmetry": "A", "area_percent_of_strongest": 1, "kinetic_energy_and_motion": "K 57%, O 21%"}, {"frequency_cm-1": 163, "symmetry": "A", "area_percent_of_strongest": 5, "kinetic_energy_and_motion": "O 63%, P 16%"}, {"frequency_cm-1": 169, "symmetry": "B", "area_percent_of_strongest": 2, "kinetic_energy_and_motion": "O 54%, P 20%, Y 20%"}, {"frequency_cm-1": 172, "symmetry": "A", "area_percent_of_strongest": "<1", "kinetic_energy_and_motion": "O 39%, Y 38%, P 15%"}, {"frequency_cm-1": 172, "symmetry": "B", "area_percent_of_strongest": 1, "kinetic_energy_and_motion": "O 51%, K 27%"}, {"frequency_cm-1": 179, "symmetry": "A", "area_percent_of_strongest": 1, "kinetic_energy_and_motion": "O 72%"}, {"frequency_cm-1": 186, "symmetry": "B", "area_percent_of_strongest": "<1", "kinetic_energy_and_motion": "Y 61%, O 30%"}, {"frequency_cm-1": 189, "symmetry": "A", "area_percent_of_strongest": 1, "kinetic_energy_and_motion": "Y 48%, O 42%"}, {"frequency_cm-1": 193, "symmetry": "A", "area_percent_of_strongest": 4, "kinetic_energy_and_motion": "O 41%, Y 39%"}, {"frequency_cm-1": 197, "symmetry": "B", "area_percent_of_strongest": 1, "kinetic_energy_and_motion": "O 52%, Y 26%, P 18%"}, {"frequency_cm-1": 206, "symmetry": "A", "area_percent_of_strongest": 6, "kinetic_energy_and_motion": "O 71%, P 16%"}, {"frequency_cm-1": 206, "symmetry": "B", "area_percent_of_strongest": 2, "kinetic_energy_and_motion": "O 62%, Y 26%"}, {"frequency_cm-1": 208, "symmetry": "B", "area_percent_of_strongest": 2, "kinetic_energy_and_motion": "O 73%"}, {"frequency_cm-1": 213, "symmetry": "B", "area_percent_of_strongest": 1, "kinetic_energy_and_motion": "O 55%, Y 31%"}, {"frequency_cm-1": 222, "symmetry": "A", "area_percent_of_strongest": 5, "kinetic_energy_and_motion": "O 71%, P 17%"}, {"frequency_cm-1": 234, "symmetry": "B", "area_percent_of_strongest": 1, "kinetic_energy_and_motion": "O 73%, P 18%"}, {"frequency_cm-1": 237, "symmetry": "A", "area_percent_of_strongest": 8, "kinetic_energy_and_motion": "O 65%, Y 17%"}, {"frequency_cm-1": 249, "symmetry": "A", "area_percent_of_strongest": 3, "kinetic_energy_and_motion": "O 84%"}, {"frequency_cm-1": 252, "symmetry": "B", "area_percent_of_strongest": "<1", "kinetic_energy_and_motion": "O 91%"}, {"frequency_cm-1": 268, "symmetry": "A", "area_percent_of_strongest": 6, "kinetic_energy_and_motion": "O 81%, P 16%"}, {"frequency_cm-1": 279, "symmetry": "B", "area_percent_of_strongest": 2, "kinetic_energy_and_motion": "O 80%, P 17%"}, {"frequency_cm-1": 284, "symmetry": "A", "area_percent_of_strongest": 11, "kinetic_energy_and_motion": "O 96%"}, {"frequency_cm-1": 286, "symmetry": "B", "area_percent_of_strongest": 5, "kinetic_energy_and_motion": "O 83%, P 16%"}, {"frequency_cm-1": 311, "symmetry": "B", "area_percent_of_strongest": 2, "kinetic_energy_and_motion": "O 96%"}, {"frequency_cm-1": 318, "symmetry": "A", "area_percent_of_strongest": 2, "kinetic_energy_and_motion": "O 90%"}, {"frequency_cm-1": 332, "symmetry": "A", "area_percent_of_strongest": 8, "kinetic_energy_and_motion": "O 92%"}, {"frequency_cm-1": 333, "symmetry": "B", "area_percent_of_strongest": 3, "kinetic_energy_and_motion": "O 89%"}, {"frequency_cm-1": 335, "symmetry": "A", "area_percent_of_strongest": 10, "kinetic_energy_and_motion": "O 93%"}, {"frequency_cm-1": 340, "symmetry": "B", "area_percent_of_strongest": "<1", "kinetic_energy_and_motion": "O 82%, P 18%"}, {"frequency_cm-1": 353, "symmetry": "A", "area_percent_of_strongest": 8, "kinetic_energy_and_motion": "O 92%"}, {"frequency_cm-1": 356, "symmetry": "B", "area_percent_of_strongest": 2, "kinetic_energy_and_motion": "O 87%"}, {"frequency_cm-1": 366, "symmetry": "A", "area_percent_of_strongest": 3, "kinetic_energy_and_motion": "O 85%"}, {"frequency_cm-1": 373, "symmetry": "B", "area_percent_of_strongest": 6, "kinetic_energy_and_motion": "O 85%"}, {"frequency_cm-1": 395, "symmetry": "A", "area_percent_of_strongest": 8, "kinetic_energy_and_motion": "O 78%, P 22%"}, {"frequency_cm-1": 400, "symmetry": "B", "area_percent_of_strongest": 3, "kinetic_energy_and_motion": "O 78%, P 21%"}, {"frequency_cm-1": 405, "symmetry": "B", "area_percent_of_strongest": 4, "kinetic_energy_and_motion": "O 89%"}, {"frequency_cm-1": 405, "symmetry": "A", "area_percent_of_strongest": 4, "kinetic_energy_and_motion": "O 94%"}, {"frequency_cm-1": 425, "symmetry": "A", "area_percent_of_strongest": 8, "kinetic_energy_and_motion": "O 85%"}, {"frequency_cm-1": 429, "symmetry": "B", "area_percent_of_strongest": 1, "kinetic_energy_and_motion": "O 83%, P 17%"}, {"frequency_cm-1": 452, "symmetry": "B", "area_percent_of_strongest": 1, "kinetic_energy_and_motion": "O 74%, P 25%"}, {"frequency_cm-1": 454, "symmetry": "A", "area_percent_of_strongest": 5, "kinetic_energy_and_motion": "O 71%, P 29%"}, {"frequency_cm-1": 471, "symmetry": "A", "area_percent_of_strongest": 6, "kinetic_energy_and_motion": "O 71%, P 28%"}, {"frequency_cm-1": 473, "symmetry": "B", "area_percent_of_strongest": "<1", "kinetic_energy_and_motion": "O 71%, P 28%"}, {"frequency_cm-1": 483, "symmetry": "A", "area_percent_of_strongest": 2, "kinetic_energy_and_motion": "O 73%, P 27%"}, {"frequency_cm-1": 492, "symmetry": "B", "area_percent_of_strongest": "<1", "kinetic_energy_and_motion": "O 75%, P 24%"}, {"frequency_cm-1": 495, "symmetry": "A", "area_percent_of_strongest": 2, "kinetic_energy_and_motion": "O 68%, P 31%"}, {"frequency_cm-1": 504, "symmetry": "B", "area_percent_of_strongest": 1, "kinetic_energy_and_motion": "O 69%, P 29%"}, {"frequency_cm-1": 528, "symmetry": "A", "area_percent_of_strongest": 3, "kinetic_energy_and_motion": "O 65%, P 35%"}, {"frequency_cm-1": 528, "symmetry": "B", "area_percent_of_strongest": 1, "kinetic_energy_and_motion": "O 67%, P 32%"}, {"frequency_cm-1": 533, "symmetry": "B", "area_percent_of_strongest": 1, "kinetic_energy_and_motion": "O 73%, P 27%"}, {"frequency_cm-1": 538, "symmetry": "A", "area_percent_of_strongest": 5, "kinetic_energy_and_motion": "O 79%, P 21%"}, {"frequency_cm-1": 543, "symmetry": "B", "area_percent_of_strongest": 1, "kinetic_energy_and_motion": "O 75%, P 25%"}, {"frequency_cm-1": 554, "symmetry": "A", "area_percent_of_strongest": 2, "kinetic_energy_and_motion": "O 78%, P 22%"}, {"frequency_cm-1": 558, "symmetry": "A", "area_percent_of_strongest": 2, "kinetic_energy_and_motion": "O 69%, P 29%"}, {"frequency_cm-1": 559, "symmetry": "B", "area_percent_of_strongest": 2, "kinetic_energy_and_motion": "O 81%, P 19%"}, {"frequency_cm-1": 593, "symmetry": "A", "area_percent_of_strongest": 2, "kinetic_energy_and_motion": "O 76%, P 23%"}, {"frequency_cm-1": 596, "symmetry": "B", "area_percent_of_strongest": "<1", "kinetic_energy_and_motion": "O 77%, P 23%"}, {"frequency_cm-1": 659, "symmetry": "A", "area_percent_of_strongest": 46, "kinetic_energy_and_motion": "P 58%, O 42%"}, {"frequency_cm-1": 670, "symmetry": "B", "area_percent_of_strongest": "<1", "kinetic_energy_and_motion": "P 55%, O 45%"}, {"frequency_cm-1": 721, "symmetry": "A", "area_percent_of_strongest": 35, "kinetic_energy_and_motion": "O 50%, P 49%"}, {"frequency_cm-1": 727, "symmetry": "B", "area_percent_of_strongest": "<1", "kinetic_energy_and_motion": "O 53%, P 47%"}, {"frequency_cm-1": 734, "symmetry": "A", "area_percent_of_strongest": "<1", "kinetic_energy_and_motion": "P 55%, O 45%"}, {"frequency_cm-1": 749, "symmetry": "B", "area_percent_of_strongest": "<1", "kinetic_energy_and_motion": "P 54%, O 46%"}, {"frequency_cm-1": 787, "symmetry": "A", "area_percent_of_strongest": 1, "kinetic_energy_and_motion": "P 70%, O 30%; stretches P–O"}, {"frequency_cm-1": 795, "symmetry": "B", "area_percent_of_strongest": "<1", "kinetic_energy_and_motion": "P 68%, O 32%; stretches P–O"}, {"frequency_cm-1": 900, "symmetry": "B", "area_percent_of_strongest": "<1", "kinetic_energy_and_motion": "O 85%; stretches P–O"}, {"frequency_cm-1": 900, "symmetry": "A", "area_percent_of_strongest": 1, "kinetic_energy_and_motion": "O 86%; stretches P–O"}, {"frequency_cm-1": 1004, "symmetry": "B", "area_percent_of_strongest": 2, "kinetic_energy_and_motion": "O 76%, P 23%; stretches P–O"}, {"frequency_cm-1": 1011, "symmetry": "A", "area_percent_of_strongest": 1, "kinetic_energy_and_motion": "O 78%, P 22%; stretches P–O"}, {"frequency_cm-1": 1029, "symmetry": "B", "area_percent_of_strongest": 3, "kinetic_energy_and_motion": "O 81%, P 19%; stretches P–O"}, {"frequency_cm-1": 1046, "symmetry": "A", "area_percent_of_strongest": "<1", "kinetic_energy_and_motion": "O 80%, P 20%; stretches P–O"}, {"frequency_cm-1": 1073, "symmetry": "A", "area_percent_of_strongest": 4, "kinetic_energy_and_motion": "O 85%; stretches P–O"}, {"frequency_cm-1": 1077, "symmetry": "B", "area_percent_of_strongest": 2, "kinetic_energy_and_motion": "O 97%; stretches P–O"}, {"frequency_cm-1": 1078, "symmetry": "B", "area_percent_of_strongest": 3, "kinetic_energy_and_motion": "O 70%, P 30%; stretches P–O"}, {"frequency_cm-1": 1085, "symmetry": "A", "area_percent_of_strongest": 11, "kinetic_energy_and_motion": "O 84%, P 16%; stretches P–O"}, {"frequency_cm-1": 1124, "symmetry": "B", "area_percent_of_strongest": 2, "kinetic_energy_and_motion": "O 80%, P 19%; stretches P–O"}, {"frequency_cm-1": 1129, "symmetry": "A", "area_percent_of_strongest": 3, "kinetic_energy_and_motion": "O 78%, P 22%; stretches P–O"}, {"frequency_cm-1": 1130, "symmetry": "B", "area_percent_of_strongest": 6, "kinetic_energy_and_motion": "O 77%, P 23%; stretches P–O"}, {"frequency_cm-1": 1131, "symmetry": "A", "area_percent_of_strongest": 1, "kinetic_energy_and_motion": "O 79%, P 21%; stretches P–O"}, {"frequency_cm-1": 1174, "symmetry": "B", "area_percent_of_strongest": 4, "kinetic_energy_and_motion": "O 70%, P 30%; stretches P–O"}, {"frequency_cm-1": 1183, "symmetry": "A", "area_percent_of_strongest": 100, "kinetic_energy_and_motion": "O 72%, P 28%; stretches P–O"}, {"frequency_cm-1": 1216, "symmetry": "A", "area_percent_of_strongest": 2, "kinetic_energy_and_motion": "O 56%, P 44%; stretches P–O"}, {"frequency_cm-1": 1224, "symmetry": "A", "area_percent_of_strongest": 14, "kinetic_energy_and_motion": "O 56%, P 44%; stretches P–O"}, {"frequency_cm-1": 1238, "symmetry": "B", "area_percent_of_strongest": 3, "kinetic_energy_and_motion": "O 56%, P 44%; stretches P–O"}, {"frequency_cm-1": 1238, "symmetry": "A", "area_percent_of_strongest": 10, "kinetic_energy_and_motion": "O 55%, P 45%; stretches P–O"}, {"frequency_cm-1": 1252, "symmetry": "B", "area_percent_of_strongest": "<1", "kinetic_energy_and_motion": "O 55%, P 45%; stretches P–O"}, {"frequency_cm-1": 1256, "symmetry": "A", "area_percent_of_strongest": 3, "kinetic_energy_and_motion": "O 54%, P 46%; stretches P–O"}, {"frequency_cm-1": 1262, "symmetry": "B", "area_percent_of_strongest": 2, "kinetic_energy_and_motion": "O 55%, P 45%; stretches P–O"}, {"frequency_cm-1": 1336, "symmetry": "B", "area_percent_of_strongest": "<1", "kinetic_energy_and_motion": "O 56%, P 44%; stretches P–O"}], "optical_modes_by_where_symmetry_allows_them": {"Raman and infrared": "53A + 52B"}, "mean_electronic_permittivity": 2.58}, "ground_state": {"method": "r²SCAN", "program": "dft", "energy_above_hull_meV_per_atom": 0, "magnetic_order": "none"}, "notes_on_the_results": {"notes": ["In the vibration at 1183 cm⁻¹, with the largest move of an atom taken as 0.1 Å, the first-order changes of length include −0.05 to +0.14 Å for P–O (1.48 to 1.61 Å long, and changing most at 1.49), −0.10 to −0.05 Å for Y–O (2.28 to 2.44 Å long, and changing most at 2.28) and −0.04 to +0.01 Å for K–O (2.75 to 3.11 Å long, and changing most at 2.82).", "For the three strongest lines, the sites with at least 15% of the kinetic energy are: none in the A line at 1183 cm⁻¹; P4 (25%) and P3 (19%) in the A line at 659 cm⁻¹; O2 (20%), P1 (18%) and P2 (15%) in the A line at 721 cm⁻¹. An element's sites are numbered in the structure's order."]}, "run_times": {"this_property": ["r²SCAN DFPT Γ-point phonons, permittivity and Born charges with their ground state (36 atoms, 24 k-points, further k-points of its own for the field's response): 1.8 min on 16 vCPUs (AMD EPYC).", "r²SCAN DFPT Raman tensors and χ⁽²⁾ with their ground state (36 atoms, 12 k-points, 3×3×3 k-mesh for the density and further k-points of its own for the field's response): 61 s on 16 vCPUs (AMD EPYC).", "Together these used 44 vCPU-minutes."]}}